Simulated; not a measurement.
{"formula": "Ca9CdO10", "space_group": "C2/m", "property": "point defect", "of": {"defect": "O vacancy", "site": ["O", "8j", 0.2481, 0.1006, 0.248]}, "method": {"name": "HSE06 supercell at one k-point, with the atoms held where r²SCAN left them after a search in PBEsol, and corrected for its size", "program": "VASP 6.6.1, with our DFT code for the band gap and the permittivities, and pydefect 0.10.1 for the correction", "known_error": "Seven anion vacancies' levels were 0.5 eV from measured ones on average."}, "notes": ["The remaining notes are on the crystal's structure and ground state.", "The gap in r²SCAN is typically 20 to 30% too narrow, by our tests."], "caution": "Some of these results are doubtful; see the notes after them.", "structure": {"cell": {"a": 5.859, "b": 16.909, "c": 5.859, "beta": 109.48}, "sites": [["Ca", "2a", 0, 0, 0], ["Ca", "4g", 0, 0.2006, 0], ["Ca", "4g", 0, 0.4008, 0], ["Ca", "4h", 0, 0.0994, 0.5], ["Ca", "4h", 0, 0.301, 0.5], ["Cd", "2d", 0, 0.5, 0.5], ["O", "4i", 0.2477, 0, 0.7522], ["O", "8j", 0.2481, 0.1006, 0.248], ["O", "8j", 0.2501, 0.1998, 0.75]], "relaxed_in": "r²SCAN", "starting_structure": "a guess, made by putting other elements into another crystal's structure, and relaxing or resizing it with learned potentials"}, "values": {"host_band_gap_eV": 5.09, "stable_charges": [2, 1, 0], "further_charges_may_be_stable": true, "transition_levels": [{"charges": "+2/+1", "above_valence_band_eV": 2.27, "below_conduction_band_eV": 2.82}, {"charges": "+1/0", "above_valence_band_eV": 2.94, "below_conduction_band_eV": 2.15}]}, "ground_state": {"method": "r²SCAN", "program": "our DFT code", "energy_above_hull_meV_per_atom": 0, "magnetic_order": "none"}, "notes_on_the_results": {"notes": ["Charges from +2 to 0 were calculated, in a supercell of 60 atoms whose images lie 9.6 Å apart. There, at one mean-value k-point, away from Γ, VASP relaxed eight defect structures with PBEsol, and then, with r²SCAN, the best at each charge that the defect held. A relaxation stops, often at its first step in the second functional, once it is predicted to gain under 4 meV more in the first or 8 meV in the second, and that gain is counted. One that runs out of steps may have up to 50 meV left. The size correction (after Kumagai and Oba) uses a static permittivity of 14.3. Of three sites it is on the one that is lowest at a charge of +2, by 0.14 and 0.43 eV in PBEsol. Its other charges were started only there, and on another site its levels may differ.", "VASP then ran HSE06 on three of the defect's structures and on the perfect cell, with the atoms held. Those are the states that were stable in r²SCAN or might become so, and the hybrid hasn't tested any other charge. The valence-band top is the perfect cell's highest level, moved by r²SCAN's step from its k-point to the true top, and the gap of 5.1 eV is HSE06's by our DFT code.", "As the Fermi level rises through the gap, the defect's charge goes from +2 to +1, then 0. (+2/+1) lies 2.27 eV above the valence-band top and 2.82 eV below the conduction-band bottom. (+1/0) lies 2.94 eV above the valence-band top and 2.15 eV below the conduction-band bottom. No negative state was found to be stable in the gap.", "Counting from the valence-band top, the study from r²SCAN's energies, in the same gap, has (+2/+1) at 2.25 eV; (+1/0) at 2.93 eV.", "At a charge of +2, its 5 nearest Ca (at first 2.39 Å away) move about 0.15 Å outwards, and its nearest Cd (at first 2.41 Å away) moves about 0.15 Å outwards. At a charge of +1, with one unpaired electron and 56% of the atoms' spin on one Cd and four O, its 5 nearest Ca (at first 2.39 Å away) move about 0.1 Å outwards, and its nearest Cd (at first 2.41 Å away) moves by under 0.05 Å on average. At a charge of 0, its 5 nearest Ca (at first 2.39 Å away) move about 0.1 Å outwards, and its nearest Cd (at first 2.41 Å away) moves about 0.55 Å inwards.", "No run was made at a negative charge, since the search stops where PBEsol shows no level of the defect's own for more electrons, so such a state isn't ruled out.", "HSE06 often makes so wide a gap too narrow, by a few tenths of an eV or, in the widest, by over 2 eV, so levels may lie further from one edge or both than is given, and one just inside the true gap may be missed."]}, "run_times": {"this_property": ["Our DFT code, r²SCAN single point (20 atoms, 40 k-points): 22 s on 4 vCPUs (Intel Xeon).", "Our DFT code, HSE06 single point with band energies (20 atoms, 24 k-points, bands at 4 k-points): 3.2 min on 16 vCPUs (Intel Xeon).", "Our DFT code, r²SCAN single point with band energies (20 atoms, 75 k-points, bands at 4 k-points): 43 s on 4 vCPUs (Intel Xeon).", "Our DFT code, r²SCAN DFPT Γ-point phonons, permittivity and Born charges with their ground state (20 atoms, 40 k-points, further k-points of its own for the field's response): 29 s on 16 vCPUs (AMD EPYC).", "pydefect, finite-size charge corrections, 10 runs: 1 to 4 s each on 4 vCPUs (AMD EPYC), summing to 24 s.", "Its runs, timed or not, include those on the perfect crystal, and the semilocal search for the defect's structures."]}}